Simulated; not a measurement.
{"step": "SiF2* → SiF* + F*", "face": "Ir(211)", "about": "Part of a network of reactions for the thermal atomic layer deposition of Ir on itself. The slab was cut from the crystal at rev-vdW-DF2's lattice (a = 3.859 Å), and is 8.5 Å thick, with its lowest 50% of atoms held. It has (111) terraces three atoms wide, between (100) steps. In rev-vdW-DF2's tests of this slab with Cl, CO and an adatom, a finer k-mesh than the energies' moved an energy of adsorption by up to 0.008 eV (0.4%), a wider cell (where the site was the same) by 0.009 eV (0.5%), and more held layers by 0.02 eV (1.2%), where the percentages are of those energies' mean size.", "method": "Plane-wave PAW DFT in our DFT code. rev-vdW-DF2 made the structures and vibrations, from starts that learned potentials proposed, and r²SCAN+rVV10, optB88-vdW and RPBE are single points on those structures. optB88-vdW is close kin to rev-vdW-DF2, so their agreement shows little, and RPBE has no dispersion, so it binds large fragments too weakly. A star marks what is adsorbed. Each fragment is alone in its cell on a clean face, where a film that grows is crowded and rough. Energies are electronic, with no zero-point energy unless they say so. The slab is Ir72, with its lowest 36 atoms held, in a cell of 1.09 nm² by 25 Å, with a dipole correction. Its k-mesh is 2×2 shifted for structures and 3×3 shifted for energies, which are extrapolated from a Gaussian smearing of 0.2 eV. Each energy had a search for lower electronic states. rev-vdW-DF2's also tested for a magnet, and the other methods have spin only where it found one. Wavenumbers are with the slab held still, so by the reduced mass the stretch of a bond to one of its atoms is too low, by up to about half where that atom is much the lighter. Reactants and products are each at their lowest found, and apart, from runs that aren't among those timed here. Free molecules and solids were relaxed in rev-vdW-DF2 too, in cells and meshes of their own, and each method has one cutoff for them and the slab. Atoms count as bonded within 1.22 times the sum of their covalent radii plus 0.1 Å, and hollows of different stacking aren't told apart.", "search": "The learned potential PET-MAD began 18 scans and 40 guesses with the bonds half made, and refined the lowest, which it also tried at 24 other places. Another learned potential climbed from 32 copies of the lowest tops. DFT tried 2 of the lowest paths, and a lower one may exist. Moves between sites and conformers are taken to be faster than the step. One calculator jumped between all these structures, which is the likely cause of any warning on its trajectory's energy.", "known_errors": ["Against 15 barriers of small molecules on Ru, Rh, Ir and NiAl, derived from measurements (three are those of functionals that match molecular beams, one of them RPBE), the mean absolute error was 0.41 eV (46% of the mean size) in rev-vdW-DF2, 0.50 (55%) in r²SCAN+rVV10, 0.35 (39%) in optB88-vdW and 0.16 (18%) in RPBE. On average rev-vdW-DF2 put the 7 from the gas 0.56 eV (77%) too low, the 5 splittings on the surface 0.29 eV (31%) too low and the 3 recombinations 0.28 eV (22%) too high. In rev-vdW-DF2, 29 differences between them of over 0.2 eV (0.87 on average) were 58% off, and 86% had the right sign. So rev-vdW-DF2 missed our pass mark (0.2 eV and 25%, with differences under 50% off and 85% right in sign). RPBE met it. Trends between faces are barely tested. No measured case had a halogen, a precursor or a large ligand, or was on Mo or a silicide.", "A random 162 steps were searched again on PET-MAD alone, about three times as hard and from another seed. In rev-vdW-DF2 its top was over 0.1 eV lower (about 14% of a typical barrier) in 24, and that much higher in 11. Only 10 of the lower ones were converged saddles that lead to the products, and those were at most 0.5 eV lower.", "As a test of the program alone, VASP made r²SCAN+rVV10 single points on the same structures for 1099 steps of smaller fragments without spin. Its barriers differed from our DFT code's by a mean 0.004 eV (0.6% of their mean size), and by at most 0.03."], "outcome": "The top is a saddle that was converged on DFT's forces, with a negative curvature along its mode. DFT relaxations from its two sides gave the structures before and after it. Those could stop at 0.05 eV/Å, so either may be a shelf and no true minimum.", "top_above_the_reactants_eV": {"rev-vdW-DF2": 0.81, "r²SCAN+rVV10": 0.71, "optB88-vdW": 0.94, "RPBE": 0.94, "range": "0.23 eV, 27% of their mean size (0.23 eV without RPBE)"}, "top_above_the_free_molecule_eV": {"rev-vdW-DF2": -2.55, "r²SCAN+rVV10": -3.28, "optB88-vdW": -2.38, "RPBE": -1.94, "range": "1.34 eV, 53% of their mean size (0.90 eV without RPBE)", "signs": "agree"}, "reaction_energy_eV": {"rev-vdW-DF2": 0.07, "r²SCAN+rVV10": -0.15, "optB88-vdW": 0.21, "RPBE": 0.2, "range": "0.36 eV, 229% of their mean size (0.36 eV without RPBE)", "signs": "differ"}, "rates": {"about": "By transition-state theory, at kT/h over the highest in free energy of the top and the two sides, with no tunnelling, diffusion or count of equivalent paths. Where two fragments meet, a constant is per site, and is to be multiplied by both coverages. The adsorbate's atoms vibrate harmonically on a rigid slab, with imaginary modes and those under 50 cm⁻¹ raised to that, which understates the entropy of what is loosely bound.", "°C": [200, 300, 400], "forward": {"rev-vdW-DF2_zero_point_change_to_the_top_eV": -0.03, "rev-vdW-DF2_prefactor_over_the_top_at_300_°C_per_s": "2.0e+12", "log10_rate_constant_per_s": {"rev-vdW-DF2": [3.9, 5.4, 6.5], "r²SCAN+rVV10": [5.0, 6.3, 7.2], "optB88-vdW": [2.6, 4.3, 5.5], "RPBE": [2.6, 4.3, 5.5], "range": [2.4, 2.0, 1.7], "range_without_RPBE": [2.4, 2.0, 1.7]}}, "backward": {"rev-vdW-DF2_zero_point_change_to_the_top_eV": -0.01, "rev-vdW-DF2_prefactor_over_the_top_at_300_°C_per_s": "4.4e+12", "log10_rate_constant_per_s": {"rev-vdW-DF2": [4.8, 6.1, 7.1], "r²SCAN+rVV10": [3.6, 5.2, 6.3], "optB88-vdW": [4.9, 6.3, 7.2], "RPBE": [4.9, 6.3, 7.2], "range": [1.3, 1.1, 0.9], "range_without_RPBE": [1.3, 1.1, 0.9]}}, "from_the_gas": {"about": "Of an ideal gas that is trapped at every collision, and then either leaves or takes this step, on 15 sites a nm².", "collisions_per_site_and_s_at_10_Pa": [9900.0, 9000.0, 8300.0], "log10_chance_per_collision": {"rev-vdW-DF2": [0.0, 0.0, 0.0], "r²SCAN+rVV10": [0.0, 0.0, 0.0], "optB88-vdW": [0.0, 0.0, 0.0], "RPBE": [0.0, 0.0, 0.0], "range": [0.0, 0.0, 0.0], "range_without_RPBE": [0.0, 0.0, 0.0]}}}, "in_rev-vdW-DF2": {"apart": {"SiF2*": "Si to 2 Ir", "F*": "F to 2 Ir", "SiF*": "Si to 4 Ir"}, "along_the_path": {"before": {"eV_against_the_top_on_the_structures_mesh": -0.51, "parting_F1–Si2_Å": 1.64, "bonded": "Si to 4 Ir"}, "top": {"eV_against_the_top_on_the_structures_mesh": 0.0, "parting_F1–Si2_Å": 2.29, "bonded": "F to 1 Ir; Si to 4 Ir"}, "after": {"eV_against_the_top_on_the_structures_mesh": -0.61, "parting_F1–Si2_Å": 3.51, "bonded": "F to 2 Ir; Si to 5 Ir"}}, "at_the_top": {"bonds_to_the_slab_Å": {"F1–Ir(s)": [2.03], "Si2–Ir(s)": [2.4, 2.43, 2.44, 2.51]}, "own_bonds_Å": {"F1–Si2": 2.29, "Si2–F3": 1.6}, "bader_charge_e": 0.35, "bader_charges_e": {"F1": -0.61, "Si2": 1.81, "F3": -0.84}, "work_function_eV": {"clean": 5.53, "with_it": 5.95}, "d_band_centre_of_the_bonded_atoms_when_clean_eV": -2.06, "largest_move_of_a_slab_atom_Å": 0.1, "wavenumbers_cm-1": "163i 85 122 175 219 257 275 456 870", "structure_Å": "F1 0.00 0.00 1.96; Si2 1.88 -0.02 0.65; F3 2.56 0.58 1.98; Ir(s) -0.49 -0.58 0.07; Ir(s) 1.03 1.24 -1.26; Ir(s) 3.18 -0.51 -1.34; Ir(s) 1.69 -2.33 0.02"}}, "notes": ["No barrier was sought between the gas and its adsorbed state."], "run_times": ["a search for a fragment's poses with the learned potential PET-MAD (75 atoms): 453 s on 16 vCPUs (Intel Xeon).", "a search for a step's saddles with the learned potential PET-MAD (75 atoms): 535 s on 16 vCPUs (Intel Xeon).", "rev-vdW-DF2 search for a saddle and its ends in our DFT code, with the learned potential PET-MAD choosing the steps (75 atoms): 579 s on 16 vCPUs (AMD EPYC).", "rev-vdW-DF2 relaxation of a slab in our DFT code (72 atoms): 37 s on 16 vCPUs (AMD EPYC).", "rev-vdW-DF2 single point on a slab in our DFT code, with a search for lower electronic states, 3 runs (72 to 75 atoms): 23 to 427 s each on 16 vCPUs (AMD EPYC).", "r²SCAN+rVV10 single point on a slab in our DFT code, with a search for lower electronic states, 2 runs (72 to 75 atoms): 120 to 156 s each on 16 vCPUs (AMD EPYC).", "optB88-vdW single point on a slab in our DFT code, with a search for lower electronic states, 2 runs (72 to 75 atoms): 48 to 185 s each on 16 vCPUs (AMD EPYC, Intel Xeon).", "RPBE single point on a slab in our DFT code, with a search for lower electronic states, 2 runs (72 to 75 atoms): 37 to 67 s each on 16 vCPUs (AMD EPYC, Intel Xeon).", "searches for saddles and their ends with a learned potential, and not DFT (75 atoms): 16 s on one shared H100.", "rev-vdW-DF2 force constants of an adsorbate by finite differences in our DFT code (75 atoms): 890 s on 16 vCPUs (Intel Xeon)."]}